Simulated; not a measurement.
{"series": "As between the atoms in diamond, at each charge, as a scatterer of heat", "what_changes": "the charge", "about": "These values are gathered from the members' own records, and the series may have further members that aren't given here. A pair of members is compared in the methods that have both. The methods disagree on it if two put it in opposite orders, each by more than any stated margin, and it's otherwise too close to tell if one is within that margin. Signs are counted likewise. A percentage is null where the mean size is within the margin. Agreement between methods doesn't show that they're right.", "quantities": [{"quantity": "the thermal resistivity that 1e20 defects per cm³ add at 300 K, in m K/kW"}, {"quantity": "the fall in the conductivity, as a mean over directions, at 300 K with 1e20 defects per cm³, in per cent"}]}